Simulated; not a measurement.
{"formula": "ZnGe2Cl6", "space_group": "C2/c", "property": "electric field gradients and quadrupole couplings", "method": {"name": "r²SCAN+rVV10", "program": "dft", "known_error": "In our tests on 74 crystals, 83 quadrupole couplings of various elements lay typically 10% from the measured ones, and within 25% four times in five, though small ones can be far off."}, "notes": ["The gradients are for atoms at rest. Vzz is the tensor's principal value of largest size. A coupling is the size of eQVzz/h, for the isotope's tabulated quadrupole moment Q (Stone, IAEA, INDC(NDS)-0833, 2021). A site's number counts its element's sites in the structure's order.", "The remaining notes are on the crystal's structure and ground state.", "The gap of a halide in r²SCAN+rVV10 is typically 25 to 35% too narrow, by our tests."], "caution": "Some of these results are doubtful; see the notes after them.", "structure": {"cell": {"a": 11.85, "b": 16.754, "c": 5.599, "beta": 122.26}, "sites": [["Zn", "4e", 0, 0.1861, 0.25], ["Ge", "8f", 0.1438, 0.4004, 0.1533], ["Cl", "8f", 0.1163, 0.1019, 0.628], ["Cl", "8f", 0.128, 0.2552, 0.1317], ["Cl", "8f", 0.1609, 0.4113, 0.5822]], "relaxed_in": "r²SCAN+rVV10", "starting_structure": "a calculated one from the Alexandria database"}, "values": {"sites": {"Zn": {"Vzz_1e21_V_per_m2": -1.21, "asymmetry": 0.93, "isotope": "67Zn", "quadrupole_coupling_size_MHz": 3.57, "highest_NQR_line_MHz": 0.955}, "Ge": {"Vzz_1e21_V_per_m2": -10.2, "asymmetry": 0.25, "isotope": "73Ge", "quadrupole_coupling_size_MHz": 48.2, "highest_NQR_line_MHz": 7.99}, "Cl1": {"Vzz_1e21_V_per_m2": 12.9, "asymmetry": 0.94, "Vzz_axis": "at 37° to its shortest bond (to Zn)", "isotope": "35Cl", "quadrupole_coupling_size_MHz": 25.5, "highest_NQR_line_MHz": 14.5}, "Cl2": {"Vzz_1e21_V_per_m2": 14.3, "asymmetry": 0.79, "Vzz_axis": "at 29° to its shortest bond (to Zn)", "isotope": "35Cl", "quadrupole_coupling_size_MHz": 28.2, "highest_NQR_line_MHz": 15.5}, "Cl3": {"Vzz_1e21_V_per_m2": 14.2, "asymmetry": 0.09, "Vzz_axis": "towards a neighbouring Ge", "isotope": "35Cl", "quadrupole_coupling_size_MHz": 28.1, "highest_NQR_line_MHz": 14.1}}}, "ground_state": {"method": "r²SCAN+rVV10", "program": "dft", "energy_above_hull_meV_per_atom": 36, "magnetic_order": "none"}, "notes_on_the_results": {"notes": ["By Löwdin's projections, Cl1's p orbital along the axis of Vzz holds 1.67 electrons, and the two across it 1.90 each on average; Cl2's p orbital along the axis of Vzz holds 1.67 electrons, and the two across it 1.91 each on average; Cl3's p orbital along the axis of Vzz holds 1.60 electrons, and the two across it 1.89 each on average. These counts move charge from anions to cations, so they compare only between sites with like neighbours, and to about 0.03 electron. In our tests such counts followed large changes of a gradient, but not always those of about 10%.", "Where the asymmetry is near 1, Vzz's sign and axis say little."]}, "run_times": {"this_property": ["r²SCAN+rVV10 single point with electric field gradients (18 atoms, 96 k-points): 22 s on 16 vCPUs (Intel Xeon).", "r²SCAN+rVV10 single point (18 atoms, 96 k-points): 52 s on 16 vCPUs (Intel Xeon).", "Together these used 20 vCPU-minutes."]}}